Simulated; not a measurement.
{"formula": "LaAg5Al7", "space_group": "Imm2", "property": "orbital make-up of the electronic states", "method": {"name": "r²SCAN, with Löwdin's projections of the states", "program": "our DFT code", "known_error": "In our tests on 61 crystals, our DFT code and VASP agreed within 0.05 eV on a centre and 1 point on a share nine times in ten, but another choice of orbitals often changes a share by 10 to 60% of itself, and typically moves a centre by 0.1 eV, or by 0.3 for an early metal's d and 0.7 for a metal's p."}, "notes": ["Our DFT code projects the states on free atoms' orbitals, made orthogonal by Löwdin's method, and our own script averages over energy, so counts and shares are approximate.", "A shell's centre is the mean energy of the middle 80% of its filled states, over all its element's atoms, and its marks are the means around their 10% and 90% points. Its count includes its share of the bonds, so a formally empty shell has one too.", "Energies are from the Fermi level, and states are counted down to −12 eV, or −17 for La 5d and Al 3p. A shell may have gaps between its marks, so its centre is a mean and needn't be a level. Weight in a distant band can pull a mark far out, and the centre too.", "Densities of states are of both spins, and are converged to about 5%, except beside narrow peaks and in dips. Those at the Fermi level are averaged over about 0.1 eV, so beside a steep edge they take in its tail.", "The rest of the states lies in shells that aren't named, such as most elements' outer s, or in no orbital, as between the atoms. Most metals' empty p shells aren't projected on, so their neighbours' counts and shares take in part of that weight.", "The d shell of La is wide enough to take in part of the neighbours' states, so its weight in the filled states and at the Fermi level can be too high.", "The f shell of La is empty in the free atom, so its count is mixed in from other states, and its weight in the filled states and at the Fermi level depends much on the projection."], "values": {"filled_shells": {"La 5d": {"electrons_per_atom": 2.6, "centre_eV": -2.34, "lower_mark_eV": -6.5, "upper_mark_eV": -0.4}, "La 4f": {"electrons_per_atom": 0.1, "centre_eV": -1.92, "lower_mark_eV": -5.9, "upper_mark_eV": -0.2}, "Ag 4d": {"electrons_per_atom": 9.7, "centre_eV": -5.94, "lower_mark_eV": -7.2, "upper_mark_eV": -4.5}, "Al 3p": {"electrons_per_atom": 2.3, "centre_eV": -3.74, "lower_mark_eV": -7.8, "upper_mark_eV": -0.9}}, "states_at_the_fermi_level_per_eV_per_atom": 0.25, "mean_states_per_eV_per_atom_in_ranges_from_the_fermi_level": {"−1.5 to 0 eV": 0.31, "−0.3 to 0 eV": 0.27, "0 to 0.3 eV": 0.24, "0 to 1.5 eV": 0.35}, "shares_at_the_fermi_level_percent": {"Al 3p": 47, "La 5d": 19, "Ag 4d": 7, "La 4f": 3, "the rest": 24}, "states_at_the_fermi_level_per_eV_per_atom_of_its_element": {"La 5d": 0.63, "La 4f": 0.085, "Ag 4d": 0.047, "Al 3p": 0.22}}, "structure": {"cell": {"a": 5.503, "b": 9.294, "c": 9.126}, "sites": [["La", "2a", 0, 0, 0], ["Ag", "2b", 0, 0.5, 0.2834], ["Ag", "8e", 0.2485, 0.2576, 0.7475], ["Al", "2a", 0, 0, 0.3557], ["Al", "2a", 0, 0, 0.6455], ["Al", "2b", 0, 0.5, 0.7259], ["Al", "4d", 0, 0.2794, 0.4955], ["Al", "4d", 0, 0.3549, 0.0049]], "relaxed_in": "r²SCAN", "starting_structure": "a calculated one from the Alexandria database"}, "ground_state": {"method": "r²SCAN", "program": "our DFT code", "energy_above_hull_meV_per_atom": 2, "magnetic_order": "none"}, "notes_on_the_results": {"notes": ["Within 1.5 eV of the Fermi level the density of states, per eV and atom and averaged over about 0.1 eV, is highest (0.56) at the upper end of that range. Within 1.5 eV of the Fermi level it is lowest (0.22) at +0.35 eV."]}, "run_times": {"this_property": ["Our DFT code, r²SCAN single point with density of states (13 atoms, 8×8×8 k-mesh, 14×14×14 k-mesh for the density of states): 92 s on 16 vCPUs (AMD EPYC)."]}}